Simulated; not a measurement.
{"title": "First ligand exchange, on amorphous Ta₂O₅ with 4.7 OH per nm²: AlMe₂Cl monomer binds at O–H and loses Me as CH₄", "sort": "first ligand exchange", "process": "Steps of this sort occur in a precursor's half-cycle of atomic layer deposition. These molecules and this surface are one of many combinations that were calculated for comparison, and need not be a working process.", "equation": "O–H* + AlMe₂Cl → O–AlMeCl* + CH₄", "notation": "A star marks what is bound to the surface. Me is methyl. AlMe₂Cl arrives as a monomer. Such compounds can form dimers or chains, and the energies leave out what it takes to part those.", "surface": "amorphous Ta₂O₅ with 4.7 OH per nm²", "molecules": ["AlMe₂Cl, chlorodimethylaluminium (DMAC)", "CH₄, methane"], "series": [{"series": "on several surfaces: AlMe₂Cl monomer binds at X–H and loses Me as CH₄", "what_changes": "the surface", "here": "amorphous Ta₂O₅ with 4.7 OH per nm²"}, {"series": "on amorphous Ta₂O₅ with 4.7 OH per nm²: a precursor of Al binds at O–H and loses Me as CH₄", "what_changes": "the rest of the precursor", "here": "AlMe₂Cl monomer"}, {"series": "on amorphous Ta₂O₅ with 4.7 OH per nm²: AlMe₂Cl monomer loses one Me after another, the first as it arrives from the gas", "what_changes": "the number of ligands already lost", "here": 0}], "method": {"slab": "The slab was cut from a glass that the learned potential PET-MAD-S 1.6 quenched from the melt, and that r²SCAN+rVV10 relaxed to zero stress. Its lower part is held, and carries three split water molecules. That potential placed the water, and annealed the slab, and r²SCAN+rVV10 then chose among several forms. This is one patch of 1.3 nm² of one glass, whose sites differ from each other and from other patches'. For this record DFT relaxed all but the 49 held atoms of the slab's 102 (Ta₂₄H₁₂O₆₆), in a periodic cell of 11.13 by 11.42 Å at 92° (1.27 nm²) that is 27.5 Å high.", "dft": "Plane-wave PAW DFT in our DFT code, with a cutoff of 540 eV (around which the plane waves fade out), the Γ point alone, Gaussian smearing of 0.01 eV and a dipole correction. Each gas is one molecule in a box, at the same cutoff. Structures were converged on r²SCAN+rVV10's own forces, to 0.03 eV/Å unless a doubt says otherwise, by our optimiser, in which a learned potential only chooses the next point. Each energy is then a single point with a search for lower electronic states, magnetic ones included. The values in HSE06-D3(BJ), rev-vdW-DF2, RPBE and ωB97M-V are such single points on r²SCAN+rVV10's structures, and not those methods' own minima or saddles. RPBE has no dispersion term, so can put a state that dispersion binds, as it does a large adsorbed molecule, far too high.", "search": "Paths were searched with the potential PET-MAD (PET-MAD-S 1.6, learned from r²SCAN without spin), with D3(BJ) added. From 32 choices of reacting atoms it relaxed 285 poses with the bonds half made, tried to climb from 33 of them to saddles, and drove the bonds from 20 other starts, and found 51 paths, repeats included. The choices were of these sorts: at an OH bonded to one Ta, with that group's own hydrogen; at an OH bonded to two Ta, with that group's own hydrogen; at an OH bonded to one Ta, with the proton of a neighbour, an OH bonded to one Ta; at an OH bonded to one Ta, with the proton of a neighbour, an OH bonded to two Ta; at an OH bonded to two Ta, with the proton of a neighbour, an OH bonded to one Ta; at an OH bonded to two Ta, with that group's own hydrogen, from a start that also touches an O atom bonded to two Ta; at an OH bonded to two Ta, with that group's own hydrogen, from a start that also touches an OH bonded to one Ta; at an OH bonded to one Ta, with that group's own hydrogen, from a start that also touches an OH bonded to two Ta; and 1 more. A second learned potential made 192 further searches for saddles and relaxed 200 poses of the adsorbed gas. 6 of the lowest paths were then tried in DFT. The record gives one that runs downhill from the gas if there is one, and otherwise the lowest, preferring those without side reactions. Each saddle has a negative curvature in DFT, and was followed down on both sides. A lower path, or another reaction altogether, may exist. Any barrier between the gas and the path's start wasn't searched for in DFT.", "zero_point_terms": "They are harmonic, from the vibrations of 16 atoms at and around the reacting bonds, with all the others held. Each is for r²SCAN+rVV10's own states, and needn't suit a method whose value is between others. ", "warnings": "The optimiser's points go through the program's interface for dynamics, which can warn of a trajectory's energy whenever the search jumps to an unrelated structure. A real change of electronic state at a given structure shows against its single point, and is then listed as a doubt."}, "known_errors": ["This sort of step missed our check against measurements. Against 4 measured apparent activation energies, of silanes with silica's OH and of water with Al–CH₃, with zero-point terms added, r²SCAN+rVV10 was off by 0.27 eV on average (31% of their mean size), and too low in 2. On the same structures the error was 0.26 eV (30%) in HSE06-D3(BJ), 0.28 eV (33%) in rev-vdW-DF2, 0.48 eV (56%) in RPBE. Of 5 differences over 0.3 eV between those cases, r²SCAN+rVV10 had the right sign in 3, and was off by 0.45 eV (55%) on average. One reference was measured in supercritical CO₂, and one is our slope through two measured rates. No barrier of a metal precursor, or on a nitride, was checked. As a rough test of energies, one molecule's ligand exchanges in r²SCAN+rVV10 released this share of a whole cycle's measured heat, which includes the film's condensation: 72% for Al₂O₃.", "In 97 random steps of this kind, searched with one potential, a second search with twice the tries found a path more than 0.1 eV lower, or one with no barrier, in 16, where barriers averaged 0.9 eV. Three slower ones hadn't ended, and neither search can find a mechanism that wasn't among its routes.", "On our structures, mostly of non-metals, VASP's single points repeated 133 of r²SCAN+rVV10's barriers to 0.008 eV on average (1% of their mean size), and 159 reaction energies to 0.012 eV (1%). A finer k-mesh moved such values by under 0.01 eV on average (under 1%), and by 0.17 eV at most.", "Energies are electronic ones, extrapolated to no smearing, with no zero-point, thermal or entropy terms and no spin–orbit coupling. They hold for this slab and coverage, and the slab's size wasn't varied for this case."], "doubts": ["Some of these results are doubtful; see the notes after them."], "reacting_bonds": {"site_and_mechanism": "at an OH bonded to one Ta, with the proton of a neighbour, an OH bonded to two Ta", "bonds_to_form": ["H102–C104", "Al103–O100"], "bonds_to_break": ["O84–H102", "Al103–C104"]}, "outcome": "One saddle was found on the path.", "values": [{"quantity": "barrier", "definition": "The energy of the saddle less that of the adsorbed complex. The path itself starts 0.34 eV above the latter, and no barrier between those two was calculated.", "eV": {"r²SCAN+rVV10": 0.64, "HSE06-D3(BJ)": 0.74, "rev-vdW-DF2": 0.62, "RPBE": 0.71, "ωB97M-V": 0.83}, "agreement": "The slab's 4 methods with dispersion span 0.21 eV, or 33% of r²SCAN+rVV10's value.", "zero_point_term_to_add_eV": {"r²SCAN+rVV10": -0.12}}, {"quantity": "saddle's energy from the gas", "definition": "The energy of the saddle less that of the reactants apart. It's negative where the saddle lies below the gas's level.", "eV": {"r²SCAN+rVV10": -1.64, "HSE06-D3(BJ)": -1.62, "rev-vdW-DF2": -1.44, "RPBE": -0.52, "ωB97M-V": -1.43}, "agreement": "The slab's 4 methods with dispersion agree on the sign, and span 0.21 eV, or 13% of r²SCAN+rVV10's value. RPBE, without dispersion, has the same sign as r²SCAN+rVV10.", "zero_point_term_to_add_eV": {"r²SCAN+rVV10": -0.04}}, {"quantity": "reverse barrier", "definition": "The energy of the saddle less that of the path's end.", "eV": {"r²SCAN+rVV10": 0.7, "HSE06-D3(BJ)": 0.7, "rev-vdW-DF2": 0.72, "RPBE": 0.83, "ωB97M-V": 0.84}, "agreement": "The slab's 4 methods with dispersion span 0.14 eV, or 20% of r²SCAN+rVV10's value.", "zero_point_term_to_add_eV": {"r²SCAN+rVV10": -0.1}}, {"quantity": "adsorption energy", "definition": "The energy of the adsorbed complex less that of the reactants apart. It's negative where the gas binds. The value includes a change of the surface's own, in which O100–H101 parted. Only places near the reacting sites were searched.", "eV": {"r²SCAN+rVV10": -2.28, "HSE06-D3(BJ)": -2.37, "rev-vdW-DF2": -2.06, "RPBE": -1.23, "ωB97M-V": -2.26}, "agreement": "The slab's 4 methods with dispersion agree on the sign, and span 0.31 eV, or 14% of r²SCAN+rVV10's value. RPBE, without dispersion, has the same sign as r²SCAN+rVV10.", "zero_point_term_to_add_eV": {"r²SCAN+rVV10": 0.09}}, {"quantity": "reaction energy", "definition": "The energy of the products apart less that of the reactants apart. It's negative where the step releases energy. The surface after was relaxed from this path's end, and may not be in its lowest form.", "eV": {"r²SCAN+rVV10": -3.04, "HSE06-D3(BJ)": -3.04, "rev-vdW-DF2": -2.81, "RPBE": -2.14, "ωB97M-V": -2.97}, "agreement": "The slab's 4 methods with dispersion agree on the sign, and span 0.23 eV, or 8% of r²SCAN+rVV10's value. RPBE, without dispersion, has the same sign as r²SCAN+rVV10.", "zero_point_term_to_add_eV": {"r²SCAN+rVV10": 0.04}}, {"quantity": "reaction energy to the lowest product found", "definition": "The same equation's energy, to the lowest product of a separate search over sites and conformers, which a learned potential proposed and DFT relaxed. No path to that product was calculated. This case's series take this value. Its route or site, before it relaxed: at an OH bonded to two Ta, with that group's own hydrogen, from a start that also touches an OH bonded to one Ta. In it O84 is bonded to Al103, Ta77 and Ta83; O94 is bonded to H95, Al103 and Ta77; Al103 is bonded to O84, O100, C108, O94 and Cl112.", "eV": {"r²SCAN+rVV10": -3.46, "HSE06-D3(BJ)": -3.46, "rev-vdW-DF2": -3.21, "RPBE": -2.64, "ωB97M-V": -3.4}, "agreement": "The slab's 4 methods with dispersion agree on the sign, and span 0.25 eV, or 7% of r²SCAN+rVV10's value. RPBE, without dispersion, has the same sign as r²SCAN+rVV10."}, {"quantity": "reaction energy before anything leaves", "definition": "The energy of the path's end less that of the reactants apart.", "eV": {"r²SCAN+rVV10": -2.34, "HSE06-D3(BJ)": -2.32, "rev-vdW-DF2": -2.16, "RPBE": -1.35, "ωB97M-V": -2.27}, "agreement": "The slab's 4 methods with dispersion agree on the sign, and span 0.18 eV, or 8% of r²SCAN+rVV10's value. RPBE, without dispersion, has the same sign as r²SCAN+rVV10.", "zero_point_term_to_add_eV": {"r²SCAN+rVV10": 0.06}}, {"quantity": "desorption energy of what leaves", "definition": "The energy of the products apart less that of the path's end. It includes the surface's relaxation afterwards, and no barrier to it was searched for.", "eV": {"r²SCAN+rVV10": -0.69, "HSE06-D3(BJ)": -0.72, "rev-vdW-DF2": -0.65, "RPBE": -0.79, "ωB97M-V": -0.7}, "agreement": "The slab's 4 methods with dispersion agree on the sign, and span 0.07 eV, or 10% of r²SCAN+rVV10's value. RPBE, without dispersion, has the same sign as r²SCAN+rVV10.", "zero_point_term_to_add_eV": {"r²SCAN+rVV10": -0.02}}], "rate_constants": {"about": "log₁₀ of rates in s⁻¹ over one saddle at one site, by harmonic transition-state theory. Each takes its method's energies, and r²SCAN+rVV10's quantum vibrations of the atoms that the zero-point terms cover, with those under 50 cm⁻¹ raised to that. The spread is that of the methods with dispersion. It isn't the whole error, since tunnelling, other paths, anharmonic motion and the other atoms' entropy are left out. None is given where a barrier is too low for the theory, or from a molecule that the method binds by under 3kT. They haven't been checked against measurements, and aren't rates of growth or etching.", "tables": [{"of": "From the adsorbed complex over the saddle. The molecule can desorb instead, so this doesn't rank gases by how readily they react. ", "rates": [{"celsius": 100, "log10_per_second": {"r²SCAN+rVV10": 5.4, "HSE06-D3(BJ)": 3.9, "rev-vdW-DF2": 5.6, "RPBE": 4.4, "ωB97M-V": 2.7}, "spread_in_decades": 2.9}, {"celsius": 200, "log10_per_second": {"r²SCAN+rVV10": 6.8, "HSE06-D3(BJ)": 5.7, "rev-vdW-DF2": 7.0, "RPBE": 6.1, "ωB97M-V": 4.8}, "spread_in_decades": 2.2}, {"celsius": 300, "log10_per_second": {"r²SCAN+rVV10": 7.8, "HSE06-D3(BJ)": 6.9, "rev-vdW-DF2": 8.0, "RPBE": 7.2, "ωB97M-V": 6.1}, "spread_in_decades": 1.9}, {"celsius": 400, "log10_per_second": {"r²SCAN+rVV10": 8.5, "HSE06-D3(BJ)": 7.7, "rev-vdW-DF2": 8.6, "RPBE": 8.0, "ωB97M-V": 7.0}, "spread_in_decades": 1.6}]}]}, "states": {"about": "All of these are r²SCAN+rVV10's, unless a key names another method. An atom's number is its place in the cell, and a bonded neighbour is any atom within about 1.3 times the sum of the covalent radii, which at a saddle can be a mere contact. Energies count from the surface before the step, with any arriving gas far away. An imaginary wavenumber is from DFT's curvature along a direction that the optimiser's model gave, so its size is a lower limit. Stiff vibrations are the harmonic ones above 1300 cm⁻¹, of the atoms around the reacting bonds alone. A slab's gap and edges are those of the whole thin slab at its k-points, surface states and underside included, so they aren't the material's own. Where a molecule has no bound empty level, its LUMO is a state of its box. The dipole is the whole cell's, and is positive where its positive end is on top.", "in_order": [{"state": "the surface before the step", "is": "a minimum", "lengths_Å": {"O84–H102": 0.97}, "stiff_vibrations_per_cm": [3520, 3770], "bonded_neighbours_Å": {"O84": "H102 0.97, Ta83 2.09, Ta77 2.17", "O100": "H101 0.98, Ta83 1.90", "H102": "O84 0.97"}, "bader_charges_e": {"O84": -1.27, "O100": -1.2, "H102": 0.6}, "gap_eV": {"r²SCAN+rVV10": 3.77, "HSE06-D3(BJ)": 4.87}, "band_edges_from_the_vacuum_eV": {"r²SCAN+rVV10": {"highest_filled": -6.63, "lowest_empty": -2.87}, "HSE06-D3(BJ)": {"highest_filled": -7.41, "lowest_empty": -2.54}}, "dipole_e_Å": 0.37}, {"state": "the arriving gas", "is": "a molecule of AlC₂H₆Cl", "lengths_Å": {"Al103–C104": 1.94}, "bonded_neighbours_Å": {"Al103": "C108 1.94, C104 1.94, Cl112 2.11", "C104": "H107 1.09, H106 1.09, H105 1.09, Al103 1.94"}, "bader_charges_e": {"Al103": 2.36, "C104": -0.77}, "homo_lumo_gap_eV": {"r²SCAN+rVV10": 5.82, "HSE06-D3(BJ)": 6.49}}, {"state": "the adsorbed complex", "is": "a minimum off the path, the lowest that was found with the gas whole, which may lie at another site", "energy_eV": -2.28, "lengths_Å": {"Al103–C104": 1.95, "Al103–O100": 1.8, "Al103–Ta83": 3.47}, "bonded_neighbours_Å": {"Ta83": "O100 1.83, O70 1.92, O80 1.94, O73 2.07, O64 2.09, O84 2.10", "O100": "Al103 1.80, Ta83 1.83", "Al103": "O100 1.80, C104 1.95, C108 1.97, Cl112 2.30", "C104": "H106 1.09, H107 1.09, H105 1.09, Al103 1.95"}, "bader_charges_e": {"Ta83": 3.06, "O100": -1.31, "Al103": 2.44, "C104": -0.72, "sum over the atoms from the gas": 0.06}, "gap_eV": {"r²SCAN+rVV10": 2.41, "HSE06-D3(BJ)": 3.32}, "dipole_e_Å": -0.44, "other_bonds_since_the_reactants": "O97–H101 formed, and O100–H101 parted"}, {"state": "the path's start", "is": "a minimum", "energy_eV": -1.94, "lengths_Å": {"H102–C104": 2.25, "Al103–O100": 1.86, "O84–H102": 0.98, "Al103–C104": 1.99}}, {"state": "the saddle", "is": "a saddle", "energy_eV": -1.64, "lengths_Å": {"H102–C104": 1.43, "Al103–O100": 1.81, "O84–H102": 1.22, "Al103–C104": 2.09}, "angles_deg": {"O84–H102–C104": 171, "Al103–C104–H102": 73, "C104–Al103–O100": 109}, "imaginary_wavenumber_per_cm": 1012, "bonded_neighbours_Å": {"O84": "H102 1.22, Ta83 2.00, Ta77 2.08", "O100": "H101 0.99, Al103 1.81, Ta83 2.11", "H102": "O84 1.22", "Al103": "O100 1.81, C108 1.94, C104 2.09, Cl112 2.16", "C104": "H106 1.09, H107 1.09, H105 1.10, Al103 2.09"}, "bader_charges_e": {"O84": -1.27, "O100": -1.42, "H102": 0.48, "Al103": 2.46, "C104": -0.69}, "gap_eV": {"r²SCAN+rVV10": 3.5, "HSE06-D3(BJ)": 4.45}, "dipole_e_Å": -0.1}, {"state": "the path's end", "is": "a minimum", "energy_eV": -2.34, "lengths_Å": {"H102–C104": 1.1, "Al103–O100": 1.74, "O84–H102": 2.3, "Al103–C104": 2.57}, "bonded_neighbours_Å": {"O84": "Ta83 1.93, Ta77 1.95", "O100": "H101 1.02, Al103 1.74, Ta83 2.17", "H102": "C104 1.10", "Al103": "O100 1.74, C108 1.93, Cl112 2.12", "C104": "H106 1.09, H107 1.09, H105 1.09, H102 1.10"}, "bader_charges_e": {"O84": -1.23, "O100": -1.47, "H102": 0.0, "Al103": 2.45, "C104": -0.12}, "gap_eV": {"r²SCAN+rVV10": 3.84, "HSE06-D3(BJ)": 4.95}, "dipole_e_Å": 0.35}, {"state": "the surface after the step", "is": "a minimum", "lengths_Å": {"Al103–O100": 1.82}, "stiff_vibrations_per_cm": [1446, 1449, 3018, 3082, 3110, 3473], "bonded_neighbours_Å": {"O84": "Ta83 1.88, Ta77 1.97", "O100": "H101 0.98, Al103 1.82, Ta83 2.14", "Al103": "O100 1.82, O64 1.85, C108 1.94, Cl112 2.15"}, "bader_charges_e": {"O84": -1.21, "O100": -1.4, "Al103": 2.49}, "gap_eV": {"r²SCAN+rVV10": 3.69, "HSE06-D3(BJ)": 4.66}, "band_edges_from_the_vacuum_eV": {"r²SCAN+rVV10": {"highest_filled": -7.19, "lowest_empty": -3.5}, "HSE06-D3(BJ)": {"highest_filled": -7.84, "lowest_empty": -3.18}}, "dipole_e_Å": -0.08, "other_bonds_since_the_reactants": "O64–Al103 formed"}, {"state": "the leaving gas", "is": "a molecule of CH₄", "lengths_Å": {"H102–C104": 1.09}, "bonded_neighbours_Å": {"H102": "C104 1.09", "C104": "H105 1.09, H107 1.09, H106 1.09, H102 1.09"}, "bader_charges_e": {"H102": -0.01, "C104": 0.02}, "homo_lumo_gap_eV": {"r²SCAN+rVV10": 9.74, "HSE06-D3(BJ)": 10.18}}]}, "structures": {"about": "Positions in Å of the reacting groups and the atoms that hold them, with the vacuum along +z. The slab is periodic in its plane, so two bonded atoms may be printed a cell apart. The minima and saddles are r²SCAN+rVV10's.", "the path's start": "Ta77 6.04 11.71 16.11; Ta83 4.06 8.53 15.02; O84 5.35 9.66 16.16; O100 3.50 7.67 16.80; H101 3.05 6.80 16.61; H102 5.79 9.13 16.85; Al103 4.23 7.69 18.51; C104 6.21 7.54 18.38; H105 6.47 6.57 17.95; H106 6.57 7.53 19.42; H107 6.87 8.26 17.87; C108 3.34 6.24 19.45; H109 2.25 6.35 19.45; H110 3.64 6.17 20.50; H111 3.56 5.26 19.00; Cl112 3.71 9.69 19.25", "the saddle": "Ta77 5.99 11.62 16.11; Ta83 4.10 8.58 15.03; O84 5.31 9.65 16.21; O100 3.55 7.68 16.85; H101 3.11 6.81 16.67; H102 5.77 8.93 17.08; Al103 4.46 7.84 18.40; C104 6.49 8.08 17.98; H105 6.57 6.99 18.01; H106 6.82 8.49 18.94; H107 7.26 8.34 17.25; C108 4.27 6.20 19.43; H109 3.25 6.05 19.77; H110 4.90 6.20 20.33; H111 4.55 5.32 18.84; Cl112 3.81 9.65 19.38", "the path's end": "Ta77 5.94 11.53 16.09; Ta83 4.14 8.59 15.04; O84 5.26 9.69 16.16; O100 3.47 7.57 16.83; H101 3.02 6.70 16.53; H102 6.11 8.16 17.65; Al103 4.15 7.47 18.43; C104 6.69 7.32 18.06; H105 6.24 6.34 17.93; H106 6.95 7.49 19.10; H107 7.59 7.32 17.43; C108 3.97 5.78 19.34; H109 2.96 5.68 19.74; H110 4.66 5.68 20.18; H111 4.14 4.95 18.65; Cl112 4.13 9.28 19.52"}, "notes_on_the_results": {"doubts": ["The products apart lie below the path's end, so the surface or the molecule has rearranged, and the desorption energy is no plain binding energy.", "By the adsorbed complex, O100–H101 parted too. The equation doesn't show that, and the energies include it."]}, "run_times": ["search for the step's paths with the learned potential PET-MAD and D3(BJ) (112 atoms): 5,175 s on 16 vCPUs (AMD EPYC).", "first guesses at the step's saddles with the learned potential PET-MAD and D3(BJ) (112 atoms): 470 s on 16 vCPUs (AMD EPYC).", "searches for saddles and their ends with a learned potential, and not DFT, 3 runs (112 atoms): 33 to 245 s each on one shared H100.", "turning groups about their bonds, with no energies: 2 s on 4 vCPUs (Intel Xeon).", "relaxations with a learned potential, and not DFT, 2 runs (107 to 112 atoms): 38 to 57 s each on one shared H100.", "checks of the proposed structures with the learned potential PET-MAD and D3(BJ), 2 runs (112 atoms): 71 to 380 s each on 8 vCPUs (AMD EPYC).", "r²SCAN+rVV10 relaxation in our DFT code, with the learned potential PET-MAD choosing the steps, 10 runs (102 to 112 atoms): 49 to 415 s each on 16 vCPUs (AMD EPYC, Intel Xeon).", "r²SCAN+rVV10 single point in our DFT code, with a search for lower electronic states, 13 runs (102 to 112 atoms): 91 to 325 s each on 16 vCPUs (AMD EPYC, AMD EPYC 9R45, Intel Xeon, Intel Xeon 6975P-C).", "r²SCAN+rVV10 relaxation of a molecule in our DFT code, with the learned potential PET-MAD choosing the steps, 3 runs (5 to 10 atoms): 15 to 19 s each on 8 vCPUs (AMD EPYC).", "r²SCAN+rVV10 single point of a molecule in our DFT code, with a search for lower electronic states, 3 runs (5 to 10 atoms): 17 to 33 s each on 8 vCPUs (AMD EPYC).", "r²SCAN+rVV10 search for saddles and their ends in our DFT code, with the learned potential PET-MAD choosing the steps (112 atoms): 2,571 s on 16 vCPUs (Intel Xeon).", "search for the lowest product with the learned potential PET-MAD and D3(BJ) (112 atoms): 574 s on 16 vCPUs (AMD EPYC).", "rev-vdW-DF2 single point in our DFT code, with a search for lower electronic states, 2 runs (102 to 107 atoms): 95 to 996 s each on 16 vCPUs (Intel Xeon).", "RPBE single point in our DFT code, with a search for lower electronic states, 2 runs (102 to 107 atoms): 32 to 51 s each on 16 vCPUs (AMD EPYC, Intel Xeon).", "HSE06-D3(BJ) single point in our DFT code, with a search for lower electronic states (107 atoms): 613 s on 16 vCPUs (Intel Xeon 6975P-C).", "ωB97M-V single point in our DFT code, with a search for lower electronic states (107 atoms): 1,879 s on 16 vCPUs (Intel Xeon).", "rev-vdW-DF2 single point of a molecule in our DFT code, with a search for lower electronic states, 2 runs (5 to 10 atoms): 11 to 33 s each on 8 vCPUs (AMD EPYC).", "RPBE single point of a molecule in our DFT code, with a search for lower electronic states, 2 runs (5 to 10 atoms): 7 to 11 s each on 8 vCPUs (AMD EPYC).", "HSE06-D3(BJ) single point of a molecule in our DFT code, with a search for lower electronic states, 2 runs (5 to 10 atoms): 12 to 23 s each on 8 vCPUs (AMD EPYC).", "ωB97M-V single point of a molecule in our DFT code, with a search for lower electronic states, 2 runs (5 to 10 atoms): 30 to 60 s each on 8 vCPUs (AMD EPYC).", "HSE06-D3(BJ) single point in our DFT code, with a search for lower electronic states (102 atoms): 23 s on one H100.", "ωB97M-V single point in our DFT code, with a search for lower electronic states (102 atoms): 47 s on one H100.", "rev-vdW-DF2 single points on 4 structures in our DFT code, with a search for lower electronic states (112 atoms): 224 s on 16 vCPUs (AMD EPYC).", "RPBE single points on 4 structures in our DFT code, with a search for lower electronic states (112 atoms): 338 s on 16 vCPUs (Intel Xeon).", "HSE06-D3(BJ) single points on 4 structures in our DFT code, with a search for lower electronic states (112 atoms): 2,182 s on 16 vCPUs (AMD EPYC).", "ωB97M-V single points on 4 structures in our DFT code, with a search for lower electronic states (112 atoms): 8,099 s on 16 vCPUs (Intel Xeon).", "r²SCAN+rVV10 force constants by finite differences in our DFT code, 5 runs (102 to 112 atoms): 424 to 2,204 s each on 16 vCPUs (AMD EPYC, Intel Xeon).", "r²SCAN+rVV10 force constants by finite differences in our DFT code, 2 runs (5 to 10 atoms): 54 to 181 s each on 8 vCPUs (AMD EPYC)."]}